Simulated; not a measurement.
{"material": "amorphous SiO₂/largely crystalline HfO₂ with an oxide layer of 50% Mo and 50% Ta", "family": "dipole layers between amorphous silica and largely crystalline hafnia", "design": {"dopant": "Mo", "codopant": "Ta", "share": 50}, "added_cations_1e14_per_cm2": {"Mo": 3.63, "Ta": 3.63}, "method": "Learned potentials made this structure. NEP89 quenched the two films, and PET-MAD relaxed them, and then, with every mass set to 25 u, melted the middle of the stack at 5000 K, held it at 3200 K for 4.5 ps, cooled it to 1400 K in 9 ps and then to 100 K, and relaxed it. r²SCAN at 500 eV (PAW, Γ point, dipole correction) then relaxed it for up to 12 steps, towards 0.12 eV/Å. Atoms tagged 0 stayed where the potentials put them, and those tagged 2 moved as one body. The undoped stacks' and crystalline oxides' values were calculated beforehand in the DFT code, with the same PAW files. A threshold shift is the vacuum step of a blank, which is the same stack with a layer of HfO₂, less this stack's.", "check_against_measurements": "This method missed its check: for six elements, differences between mean shifts were 0.32 V off, where 0.25 was allowed and predicting no change gives 0.44. That supports a large change's direction, and not its size. The other quantities are unchecked. No measured shift was compared for Mo.", "limits": "There is no silicon channel, gate metal or fixed charge, and the layer was put at the interface by hand. The potentials have no explicit long-range electrostatics. PET-MAD's energies favour large dipoles more than r²SCAN's do, so it probably exaggerates differences between layers. The slab's free faces can set its gap. The melt's height is fixed by an assumed volume for each oxide, which the added thickness mostly repeats.", "note": "This is one small glass. Its step scatters from glass to glass by 0.6 to 1.2 V, depending on the layer, so only the mean of many is a prediction. A state's shares are as the DFT code divides it among the atoms, and another division would give other shares.", "zero_of_the_shifts": "The blank only adds HfO₂ to HfO₂, which should shift nothing, yet its vacuum step lies 0.26 ± 0.05 V from that of the stack with no layer, for an unknown cause. So the zero of these shifts is unsure by about that much, and those from the blank were mostly more negative than the measured ones.", "threshold_shift_of_all_cells_V": {"mean": -0.344, "standard_error": 0.074, "cells": 125, "mean_from_the_stack_with_no_layer": -0.078}, "r2SCAN": {"vacuum_step_hafnia_less_silica_eV": -0.795, "slab_gap_eV": 2.04, "highest_filled_state_shares": {"O": 0.95, "Si": 0.0, "Hf": 0.05, "Mo": 0.0, "Ta": 0.0}, "lowest_empty_state_shares": {"O": 0.4, "Si": 0.0, "Hf": 0.03, "Mo": 0.55, "Ta": 0.02}, "threshold_shift_V": -0.894, "largest_force_left_eV_per_angstrom": 0.111, "dopants": {"Mo": {"effective_coordination_number": 4.08, "oxygen_bond_angstrom": 1.799, "share_of_its_oxygens_on_Si": 0.06, "share_of_its_oxygens_on_Hf": 0.44}, "Ta": {"effective_coordination_number": 5.12, "oxygen_bond_angstrom": 1.941, "share_of_its_oxygens_on_Si": 0.25, "share_of_its_oxygens_on_Hf": 0.35}}, "Si_O_Si_bridges": 45, "oxygens_on_one_Si": 6, "O_O_bonds": 0}, "structure_from_the_learned_potentials": {"cell_angstrom": [10.5, 10.5, 30.0], "elements": "O O O O O O O O O Si O O Si Si O Si Si Si O O O O O O O Si O O O O O Si O O O O O O O O O O Si Si Si O Si O O O Si O O O Si Si O O Si Si Si O Si O Si Si O O Si O Si Si O Hf O O O O O O O Hf Hf O O O Hf Hf O Hf O O O Hf Hf O Hf O O O Hf O O O O O O Hf O O O O Hf O O Hf O Hf Hf O O O O Hf O Hf O O O O O Hf O Hf Hf O Hf Hf O Hf O Hf O O Mo O Ta O O O O O O Ta Mo Mo O O O Ta Ta O O O O O O O O O O O O Mo", "tags": "100100010010101110101101110110001101111000110010000000101110111110110000222121121221112121122211111112121211212221111122122112111222221221222122111111111111111111111111111111", "positions_angstrom": [[2.933, 2.025, 10.396], [7.977, 2.748, 6.83], [0.426, 9.484, 7.412], [0.876, 1.908, 12.617], [2.584, 2.646, 5.702], [4.185, 0.449, 6.163], [9.515, 9.741, 5.225], [1.557, 5.9, 9.751], [2.039, 4.202, 7.729], [7.746, 1.691, 8.025], [9.986, 10.173, 12.155], [6.371, 1.012, 7.568], [2.33, 0.881, 9.441], [0.568, 9.525, 5.786], [4.184, 2.892, 12.715], [5.279, 5.013, 9.661], [1.782, 5.797, 11.339], [9.56, 9.828, 8.2], [5.377, 0.433, 10.174], [1.297, 8.131, 5.288], [8.611, 5.94, 10.165], [3.097, 9.982, 9.528], [8.597, 4.931, 5.588], [8.829, 7.892, 11.804], [7.485, 1.972, 9.628], [3.555, 3.221, 11.273], [0.085, 3.268, 6.2], [5.07, 8.07, 12.878], [5.413, 5.995, 10.991], [8.351, 9.051, 7.444], [9.152, 0.88, 8.03], [5.559, 10.349, 6.821], [2.585, 8.099, 15.22], [8.316, 5.518, 12.782], [2.138, 6.81, 7.464], [3.486, 5.771, 16.215], [9.601, 9.232, 9.69], [6.463, 1.83, 12.112], [2.402, 4.323, 11.589], [9.245, 4.48, 8.172], [2.243, 1.184, 7.855], [7.773, 6.522, 7.539], [9.16, 6.318, 11.649], [4.53, 7.268, 11.551], [9.147, 3.828, 6.664], [1.614, 5.299, 5.405], [5.656, 2.54, 13.323], [8.038, 7.598, 5.203], [1.598, 0.23, 5.453], [6.657, 4.666, 8.799], [1.607, 3.85, 6.21], [4.051, 5.562, 8.722], [10.165, 6.702, 6.568], [6.602, 9.758, 5.682], [6.756, 1.034, 10.756], [1.216, 6.734, 6.129], [0.968, 0.569, 10.286], [1.958, 10.068, 12.827], [4.66, 9.639, 9.536], [2.69, 1.112, 6.285], [7.364, 5.188, 14.065], [9.818, 0.617, 18.463], [8.981, 9.364, 11.177], [4.789, 8.303, 10.368], [0.877, 0.43, 11.894], [8.066, 5.465, 8.72], [4.789, 3.631, 10.303], [7.618, 10.198, 11.097], [8.619, 6.443, 6.167], [5.19, 9.317, 8.053], [2.451, 5.576, 8.477], [8.099, 9.102, 5.832], [5.552, 3.825, 22.98], [4.082, 7.325, 24.367], [2.786, 2.078, 24.742], [1.779, 9.126, 20.983], [5.228, 9.075, 24.793], [9.805, 4.457, 20.246], [5.334, 1.584, 14.575], [8.081, 3.826, 22.79], [7.383, 3.233, 18.842], [6.668, 5.575, 23.271], [1.418, 2.078, 23.267], [1.613, 2.356, 21.175], [1.714, 5.406, 21.03], [7.166, 0.566, 18.996], [1.419, 9.077, 23.265], [8.287, 1.724, 17.654], [10.48, 2.075, 24.794], [3.285, 0.035, 20.341], [3.588, 2.614, 16.479], [2.787, 9.08, 24.74], [2.785, 5.581, 24.741], [4.082, 0.325, 24.37], [8.02, 3.784, 20.7], [1.006, 4.956, 16.998], [3.123, 3.755, 20.703], [1.905, 8.61, 17.758], [1.826, 3.672, 19.036], [6.304, 6.357, 14.417], [0.364, 9.33, 19.149], [2.832, 7.327, 22.783], [5.319, 9.62, 15.499], [5.227, 5.574, 24.793], [1.651, 0.498, 19.291], [8.036, 5.578, 24.747], [4.255, 6.001, 20.79], [5.633, 2.033, 19.233], [0.302, 3.828, 22.981], [7.352, 7.802, 16.261], [0.303, 7.327, 22.98], [10.48, 9.077, 24.793], [9.333, 7.326, 24.373], [2.696, 6.233, 18.581], [9.253, 1.939, 20.721], [0.527, 5.427, 19.092], [4.412, 3.764, 18.976], [3.123, 4.251, 17.457], [4.081, 3.824, 24.371], [8.082, 0.327, 22.788], [0.583, 7.303, 19.606], [8.038, 2.079, 24.748], [8.083, 7.326, 22.789], [0.37, 2.126, 19.576], [8.802, 2.112, 13.263], [6.669, 2.077, 23.273], [4.124, 1.858, 20.697], [4.344, 0.596, 18.389], [8.389, 0.129, 16.164], [2.832, 0.327, 22.784], [5.554, 0.327, 22.981], [9.334, 0.325, 24.371], [0.303, 0.327, 22.977], [1.417, 5.578, 23.267], [2.61, 7.237, 20.557], [5.228, 2.076, 24.797], [6.67, 9.076, 23.27], [8.087, 0.16, 20.715], [5.556, 7.326, 22.98], [9.332, 3.826, 24.374], [8.037, 9.079, 24.746], [5.823, 7.28, 20.698], [2.829, 3.827, 22.786], [10.479, 5.577, 24.795], [3.075, 7.417, 17.0], [9.148, 5.668, 17.777], [6.093, 8.282, 14.475], [6.984, 7.19, 18.985], [2.887, 0.228, 15.626], [4.61, 7.976, 17.396], [10.445, 8.752, 14.974], [6.215, 1.809, 17.057], [8.376, 5.204, 15.394], [9.838, 4.253, 16.341], [10.248, 2.213, 14.096], [7.459, 6.397, 17.493], [0.272, 6.05, 11.916], [6.888, 5.508, 21.126], [0.312, 3.89, 14.654], [1.738, 9.702, 14.687], [4.658, 1.032, 16.297], [0.348, 0.717, 14.921], [9.515, 9.397, 20.538], [9.921, 3.138, 17.958], [2.955, 6.859, 11.791], [9.519, 8.578, 17.462], [4.191, 8.617, 20.266], [6.519, 3.835, 13.817], [6.722, 2.119, 21.119], [7.78, 8.935, 14.153], [6.707, 9.092, 21.187], [6.253, 5.288, 17.189], [9.032, 2.569, 15.802], [8.904, 9.022, 15.868]]}, "structure_after_r2SCAN": {"cell_angstrom": [10.5, 10.5, 30.0], "elements": "O O O O O O O O O Si O O Si Si O Si Si Si O O O O O O O Si O O O O O Si O O O O O O O O O O Si Si Si O Si O O O Si O O O Si Si O O Si Si Si O Si O Si Si O O Si O Si Si O Hf O O O O O O O Hf Hf O O O Hf Hf O Hf O O O Hf Hf O Hf O O O Hf O O O O O O Hf O O O O Hf O O Hf O Hf Hf O O O O Hf O Hf O O O O O Hf O Hf Hf O Hf Hf O Hf O Hf O O Mo O Ta O O O O O O Ta Mo Mo O O O Ta Ta O O O O O O O O O O O O Mo", "tags": "100100010010101110101101110110001101111000110010000000101110111110110000222121121221112121122211111112121211212221111122122112111222221221222122111111111111111111111111111111", "positions_angstrom": [[2.95, 1.892, 10.433], [7.977, 2.748, 6.83], [0.426, 9.484, 7.412], [0.93, 1.791, 12.508], [2.584, 2.646, 5.702], [4.185, 0.449, 6.163], [9.515, 9.741, 5.225], [1.544, 5.882, 9.744], [2.039, 4.202, 7.729], [7.746, 1.691, 8.025], [10.044, 10.048, 12.115], [6.371, 1.012, 7.568], [2.327, 0.815, 9.418], [0.568, 9.525, 5.786], [4.2, 2.887, 12.686], [5.265, 4.961, 9.643], [1.768, 5.711, 11.326], [9.56, 9.828, 8.2], [5.382, 0.319, 10.193], [1.297, 8.131, 5.288], [8.618, 5.906, 10.158], [3.081, 9.909, 9.49], [8.597, 4.931, 5.588], [8.844, 7.811, 11.787], [7.476, 1.927, 9.628], [3.55, 3.145, 11.242], [0.085, 3.268, 6.2], [5.072, 7.981, 12.818], [5.407, 5.902, 10.994], [8.351, 9.051, 7.444], [9.152, 0.88, 8.03], [5.559, 10.349, 6.821], [2.619, 7.842, 14.922], [8.307, 5.396, 12.732], [2.138, 6.81, 7.464], [3.448, 5.467, 15.934], [9.591, 9.169, 9.663], [6.441, 1.77, 12.052], [2.368, 4.224, 11.518], [9.245, 4.48, 8.172], [2.243, 1.184, 7.855], [7.773, 6.522, 7.539], [9.165, 6.238, 11.646], [4.509, 7.171, 11.52], [9.147, 3.828, 6.664], [1.614, 5.299, 5.405], [5.64, 2.416, 13.286], [8.038, 7.598, 5.203], [1.598, 0.23, 5.453], [6.657, 4.666, 8.799], [1.607, 3.85, 6.21], [4.051, 5.562, 8.722], [10.165, 6.702, 6.568], [6.602, 9.758, 5.682], [6.764, 0.95, 10.734], [1.216, 6.734, 6.129], [0.939, 0.492, 10.195], [2.027, 9.939, 12.675], [4.638, 9.56, 9.533], [2.69, 1.112, 6.285], [7.347, 5.032, 13.997], [9.927, 0.336, 18.19], [8.995, 9.281, 11.159], [4.727, 8.186, 10.31], [0.922, 0.317, 11.806], [8.066, 5.465, 8.72], [4.737, 3.564, 10.217], [7.644, 10.135, 11.096], [8.619, 6.443, 6.167], [5.19, 9.317, 8.053], [2.451, 5.576, 8.477], [8.099, 9.102, 5.832], [5.638, 3.492, 22.775], [4.169, 6.993, 24.162], [2.873, 1.746, 24.537], [1.841, 8.816, 20.819], [5.315, 8.742, 24.588], [9.882, 4.157, 20.089], [5.295, 1.384, 14.449], [8.168, 3.494, 22.585], [7.441, 2.962, 18.654], [6.755, 5.242, 23.066], [1.504, 1.746, 23.062], [1.698, 1.997, 20.96], [1.791, 5.095, 20.82], [7.239, 0.28, 18.784], [1.506, 8.744, 23.06], [8.352, 1.457, 17.475], [10.567, 1.742, 24.589], [3.323, -0.262, 20.236], [3.562, 2.345, 16.348], [2.874, 8.747, 24.535], [2.872, 5.248, 24.536], [4.169, -0.008, 24.165], [8.106, 3.474, 20.506], [1.028, 4.713, 16.841], [3.199, 3.439, 20.508], [1.853, 8.284, 17.432], [1.896, 3.379, 18.843], [6.233, 6.159, 14.295], [0.418, 9.026, 18.909], [2.919, 6.994, 22.578], [5.368, 9.466, 15.442], [5.314, 5.242, 24.588], [1.734, 0.155, 19.094], [8.123, 5.245, 24.542], [4.316, 5.69, 20.577], [5.705, 1.752, 19.049], [0.388, 3.495, 22.776], [7.346, 7.565, 16.132], [0.39, 6.995, 22.775], [10.567, 8.744, 24.588], [9.42, 6.994, 24.168], [2.772, 5.964, 18.354], [9.323, 1.624, 20.454], [0.59, 5.134, 18.944], [4.481, 3.48, 18.797], [3.184, 4.001, 17.283], [4.168, 3.492, 24.166], [8.169, -0.006, 22.583], [0.682, 7.023, 19.414], [8.125, 1.746, 24.543], [8.17, 6.993, 22.584], [0.463, 1.804, 19.348], [8.826, 1.898, 13.068], [6.756, 1.744, 23.068], [4.208, 1.562, 20.521], [4.407, 0.325, 18.199], [8.456, -0.116, 15.996], [2.918, -0.006, 22.579], [5.641, -0.006, 22.776], [9.421, -0.007, 24.166], [0.39, -0.006, 22.772], [1.504, 5.246, 23.062], [2.685, 6.94, 20.361], [5.315, 1.743, 24.592], [6.757, 8.744, 23.065], [8.133, -0.161, 20.513], [5.643, 6.993, 22.775], [9.419, 3.493, 24.169], [8.124, 8.746, 24.541], [5.886, 6.955, 20.517], [2.916, 3.494, 22.581], [10.566, 5.244, 24.59], [3.058, 7.11, 16.704], [9.155, 5.386, 17.664], [6.078, 8.09, 14.426], [7.009, 6.894, 18.785], [2.909, -0.05, 15.508], [4.602, 7.681, 17.081], [10.477, 8.521, 14.837], [6.259, 1.579, 16.889], [8.361, 5.07, 15.324], [9.856, 4.036, 16.205], [10.242, 2.027, 13.948], [7.474, 6.103, 17.296], [0.267, 5.953, 11.922], [6.957, 5.192, 20.918], [0.267, 3.723, 14.488], [1.761, 9.49, 14.519], [4.679, 0.774, 16.199], [0.392, 0.529, 14.756], [9.579, 9.11, 20.293], [9.988, 2.876, 17.775], [2.947, 6.753, 11.795], [9.488, 8.276, 17.312], [4.247, 8.329, 20.08], [6.564, 3.646, 13.822], [6.806, 1.795, 20.918], [7.768, 8.701, 14.043], [6.781, 8.773, 20.978], [6.237, 5.014, 17.008], [9.027, 2.372, 15.627], [8.924, 8.764, 15.709]]}, "run_times": ["melt and quench of 2 cells with the learned potential PET-MAD, 64 runs (174 atoms): 3,138 to 5,772 s each on 4 vCPUs (AMD EPYC, Intel Xeon).", "r²SCAN relaxation, 128 runs (174 atoms): 139 to 947 s each on 16 vCPUs (AMD EPYC, Intel Xeon).", "HSE06 single point, 4 runs (174 atoms): 534 to 1,585 s each on 16 vCPUs (AMD EPYC, Intel Xeon)."]}